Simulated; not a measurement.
{"formula": "Rb2NbTe3O12", "space_group": "R-3m", "property": "magnetic ground state among collinear orders", "method": {"name": "r²SCAN", "program": "dft", "known_error": "On oxides and halides that come out as metals without a U in our tests, it told rightly whether a magnet has a net moment or is an antiferromagnet in 25 of 44, and gave moments to 32 of 38 that have no magnetic order. Its competing phases and elements may have used any of our builds. Put on one zero, their energies agreed within 0.13 meV per atom in nine of ten, but about one magnetic run in fifty ended in another state."}, "notes": ["The values leave out spin–orbit coupling."], "caution": "Some of these results are doubtful; see the notes after them.", "values": {"magnetic_order": "none", "kind_of_order_is_decided_in_this_method": true, "net_moment_μB_per_formula_unit": 0.0}, "structure": {"cell": {"a": 7.289, "c": 17.89}, "sites": [["Rb", "6c", 0, 0, 0.3728], ["Nb", "3a", 0, 0, 0], ["Te", "9d", 0.5, 0, 0.5], ["O", "18h", 0.13, 0.87, 0.9379], ["O", "18h", 0.1302, 0.8698, 0.1896]], "relaxed_in": "r²SCAN", "starting_structure": "a calculated one from the Alexandria database"}, "ground_state": {"method": "r²SCAN", "program": "dft", "energy_above_hull_meV_per_atom": 17}, "notes_on_the_results": {"notes": ["No lower state came from starting with parallel spins.", "The ground state's Fermi level lies about 1.0 eV above a gap of about 1.9 eV, with 1 electron between them for every 18 atoms.", "By the formula's charges, its Te has a partly filled s shell, so in the real crystal those ions may split into two valences and open a gap. In our tests BaBiO₃, SrBiO₃ and BiO₂ were metals with one Bi site, but had gaps in lower forms with two."]}}